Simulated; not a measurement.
{"material": "amorphous Sc₁O₁.₂₉N₀.₁₄ on GaN", "family": "amorphous insulators on GaN and silicon carbide", "design": {"channel": "GaN", "host": "Sc", "guest": null, "share": 0.1, "nitrogen": 0.1}, "what": "one periodic stack of partly crystallised Sc₁O₁.₂₉N₀.₁₄ and GaN(0001), with two interfaces", "formula": "Ga120Sc47H18N127O69", "method": "Quenched from the melt with the learned potential PET-MAD, and partly relaxed in r²SCAN with the channel's inner planes held. The barriers use this stack's line-up, HSE06 edges for the channel, and dielectric-dependent PBE0 edges for the vibrating glass. The channel is two mirrored halves, whose backs are capped with hydrogen and face each other across a gap.", "check_against_measurements": {"summary": "Barriers for holes were compared with 18 photoemission values from three groups, mostly of simple oxides on GaN. A change of insulator within one group's values was 0.63 eV off, against 1.03 eV for predicting no change, but among the metal oxides alone it was hardly better than predicting no change. Barriers for electrons failed the same check (1.6 eV off, no better than no change), and oxynitrides, the interface's own dipole and the other properties are unchecked.", "properties": {"barrier for holes": {"bar": "missed, with an error in a change of 0.63 eV, where 0.5 was allowed and predicting no change gives 1.03", "least_change_taken_as_resolved": "0.65 eV"}}, "failed": {"barrier for electrons": "an error in a change of 1.63 eV, against a bar of 0.50 and 1.60 for predicting no change"}}, "known_limit": "Against 12 measured cases on GaN and SiC, ten of this method's conduction edges were within about 0.8 eV, as often high as low. MgO's was about 3 eV too low, and that of an oxide of Al and Ti 1.5 eV too high. So a change in the barrier for electrons between insulators was no better than predicting none.", "caveats": ["By our own rule, a cell is partly crystallised if its cations' strongest Bragg peak is over half a perfect crystal's. Glassy ones have 0.15 to 0.4 of it, and some lie between.", "The hybrid's gaps of these glasses can miss those of real films by about 2 eV either way. Silica's is 9.9 eV against a measured 8.9 (Afanas'ev and Stesmans, 2000), and MgO's barriers on GaN are 2.3 eV for holes and 0.1 for electrons, against a measured 1.2 and 2.8 (Supardan and colleagues, 2019)."], "quench_ps": 13.8, "partly_crystallised": true, "strongest_bragg_peak_of_the_cations": 0.518, "barriers_ev": {"electrons": 1.894, "holes": 0.007}, "r2scan_gap_at_one_k_point_ev": 1.477, "largest_force_left_ev_angstrom": 0.126, "structure_from_learned_potential": {"lattice_angstrom": [[9.567, 5.524, 0.0], [-9.567, 5.524, 0.0], [0.0, 0.0, 46.816]], "sites_fractional": [["Ga", 0.0, 0.4993, 0.5999], ["Ga", 0.1655, 0.8309, 0.5998], ["Ga", 0.9987, 0.9971, 0.599], ["Ga", 0.1669, 0.3322, 0.6004], ["Ga", 0.3312, 0.6635, 0.6007], ["Ga", 0.3324, 0.1642, 0.5988], ["Ga", 0.4975, 0.4964, 0.5986], ["Ga", 0.665, 0.8315, 0.5987], ["Ga", 0.4985, 0.9966, 0.5997], ["Ga", 0.6646, 0.3301, 0.5976], ["Ga", 0.8344, 0.666, 0.5983], ["Ga", 0.8324, 0.1626, 0.598], ["N", 0.1663, 0.6648, 0.5864], ["N", 0.3319, 0.9972, 0.5858], ["N", 0.1655, 0.1649, 0.5859], ["N", 0.3322, 0.4991, 0.586], ["N", 0.497, 0.829, 0.5859], ["N", 0.4981, 0.3308, 0.5852], ["N", 0.665, 0.6642, 0.5856], ["N", 0.8325, 0.9966, 0.5853], ["N", 0.6646, 0.1623, 0.5853], ["N", 0.8334, 0.4982, 0.5856], ["N", 0.0015, 0.8329, 0.5852], ["N", 0.0003, 0.3323, 0.5862], ["Ga", 0.1669, 0.6666, 0.5442], ["Ga", 0.3331, 0.9995, 0.544], ["Ga", 0.1666, 0.1667, 0.5441], ["Ga", 0.333, 0.5001, 0.5441], ["Ga", 0.4992, 0.8326, 0.544], ["Ga", 0.4996, 0.333, 0.5435], ["Ga", 0.6663, 0.6664, 0.5438], ["Ga", 0.8334, 0.9994, 0.5435], ["Ga", 0.6661, 0.1656, 0.5436], ["Ga", 0.8339, 0.5, 0.5437], ["Ga", 0.0007, 0.8336, 0.5437], ["Ga", 0.0007, 0.3336, 0.5441], ["N", 0.0, 0.5, 0.5302], ["N", 0.1667, 0.8333, 0.5302], ["N", 0.0, 0.0, 0.5302], ["N", 0.1667, 0.3333, 0.5302], ["N", 0.3333, 0.6667, 0.5302], ["N", 0.3333, 0.1667, 0.5302], ["N", 0.5, 0.5, 0.5302], ["N", 0.6667, 0.8333, 0.5302], ["N", 0.5, 0.0, 0.5302], ["N", 0.6667, 0.3333, 0.5302], ["N", 0.8333, 0.6667, 0.5302], ["N", 0.8333, 0.1667, 0.5302], ["Ga", 0.0, 0.5, 0.4884], ["Ga", 0.1667, 0.8333, 0.4884], ["Ga", 0.0, 0.0, 0.4884], ["Ga", 0.1667, 0.3333, 0.4884], ["Ga", 0.3333, 0.6667, 0.4884], ["Ga", 0.3333, 0.1667, 0.4884], ["Ga", 0.5, 0.5, 0.4884], ["Ga", 0.6667, 0.8333, 0.4884], ["Ga", 0.5, 0.0, 0.4884], ["Ga", 0.6667, 0.3333, 0.4884], ["Ga", 0.8333, 0.6667, 0.4884], ["Ga", 0.8333, 0.1667, 0.4884], ["N", 0.1667, 0.6667, 0.4747], ["N", 0.3333, 1.0, 0.4747], ["N", 0.1667, 0.1667, 0.4747], ["N", 0.3333, 0.5, 0.4747], ["N", 0.5, 0.8333, 0.4747], ["N", 0.5, 0.3333, 0.4747], ["N", 0.6667, 0.6667, 0.4747], ["N", 0.8333, 1.0, 0.4747], ["N", 0.6667, 0.1667, 0.4747], ["N", 0.8333, 0.5, 0.4747], ["N", 0.0, 0.8333, 0.4747], ["N", 1.0, 0.3333, 0.4747], ["Ga", 0.1667, 0.6667, 0.4329], ["Ga", 0.3333, 1.0, 0.4329], ["Ga", 0.1667, 0.1667, 0.4329], ["Ga", 0.3333, 0.5, 0.4329], ["Ga", 0.5, 0.8333, 0.4329], ["Ga", 0.5, 0.3333, 0.4329], ["Ga", 0.6667, 0.6667, 0.4329], ["Ga", 0.8333, 1.0, 0.4329], ["Ga", 0.6667, 0.1667, 0.4329], ["Ga", 0.8333, 0.5, 0.4329], ["Ga", 0.0, 0.8333, 0.4329], ["Ga", 1.0, 0.3333, 0.4329], ["N", 0.0, 0.5, 0.4192], ["N", 0.1667, 0.8333, 0.4192], ["N", 0.0, 0.0, 0.4192], ["N", 0.1667, 0.3333, 0.4192], ["N", 0.3333, 0.6667, 0.4192], ["N", 0.3333, 0.1667, 0.4192], ["N", 0.5, 0.5, 0.4192], ["N", 0.6667, 0.8333, 0.4192], ["N", 0.5, 0.0, 0.4192], ["N", 0.6667, 0.3333, 0.4192], ["N", 0.8333, 0.6667, 0.4192], ["N", 0.8333, 0.1667, 0.4192], ["Ga", 0.0, 0.5, 0.3774], ["Ga", 0.1667, 0.8333, 0.3774], ["Ga", 0.0, 0.0, 0.3774], ["Ga", 0.1667, 0.3333, 0.3774], ["Ga", 0.3333, 0.6667, 0.3774], ["Ga", 0.3333, 0.1667, 0.3774], ["Ga", 0.5, 0.5, 0.3774], ["Ga", 0.6667, 0.8333, 0.3774], ["Ga", 0.5, 0.0, 0.3774], ["Ga", 0.6667, 0.3333, 0.3774], ["Ga", 0.8333, 0.6667, 0.3774], ["Ga", 0.8333, 0.1667, 0.3774], ["N", 0.1667, 0.6667, 0.3637], ["N", 0.3333, 1.0, 0.3637], ["N", 0.1667, 0.1667, 0.3637], ["N", 0.3333, 0.5, 0.3637], ["N", 0.5, 0.8333, 0.3637], ["N", 0.5, 0.3333, 0.3637], ["N", 0.6667, 0.6667, 0.3637], ["N", 0.8333, 1.0, 0.3637], ["N", 0.6667, 0.1667, 0.3637], ["N", 0.8333, 0.5, 0.3637], ["N", 0.0, 0.8333, 0.3637], ["N", 1.0, 0.3333, 0.3637], ["H", 0.3333, 1.0, 0.342], ["H", 0.1667, 0.1667, 0.342], ["H", 0.3333, 0.5, 0.342], ["H", 0.5, 0.8333, 0.342], ["H", 0.6667, 0.6667, 0.342], ["H", 0.6667, 0.1667, 0.342], ["H", 0.8333, 0.5, 0.342], ["H", 0.0, 0.8333, 0.342], ["H", 1.0, 0.3333, 0.342], ["Ga", 0.9968, 0.5005, 0.9979], ["Ga", 0.167, 0.8359, 0.0074], ["Ga", 0.9977, 0.0041, 0.9996], ["Ga", 0.1666, 0.3397, 0.9999], ["Ga", 0.3356, 0.6697, 0.0004], ["Ga", 0.337, 0.174, 0.0005], ["Ga", 0.5005, 0.5043, 1.0], ["Ga", 0.6685, 0.8391, 0.0004], ["Ga", 0.5046, 0.0063, 0.0012], ["Ga", 0.6681, 0.3386, 0.9996], ["Ga", 0.8324, 0.6678, 0.9994], ["Ga", 0.8348, 0.171, 0.9984], ["N", 0.1651, 0.6669, 0.0131], ["N", 0.3346, 0.0043, 0.0136], ["N", 0.1667, 0.1705, 0.0132], ["N", 0.3337, 0.5026, 0.014], ["N", 0.5007, 0.8371, 0.0143], ["N", 0.5027, 0.3388, 0.0141], ["N", 0.6678, 0.6711, 0.0136], ["N", 0.8338, 0.0055, 0.0138], ["N", 0.6706, 0.1733, 0.0138], ["N", 0.8347, 0.5038, 0.0135], ["N", 0.9996, 0.837, 0.0132], ["N", 0.9994, 0.3371, 0.0132], ["Ga", 0.166, 0.6642, 0.0559], ["Ga", 0.3355, 0.0024, 0.0564], ["Ga", 0.1666, 0.1674, 0.0551], ["Ga", 0.3337, 0.4997, 0.0556], ["Ga", 0.5005, 0.8335, 0.0557], ["Ga", 0.5012, 0.3347, 0.0555], ["Ga", 0.6666, 0.6671, 0.0553], ["Ga", 0.8331, 0.0012, 0.0554], ["Ga", 0.6684, 0.1684, 0.0554], ["Ga", 0.8335, 0.5001, 0.0551], ["Ga", 0.9976, 0.8337, 0.0561], ["Ga", 0.9996, 0.3334, 0.055], ["N", 0.0, 0.5, 0.0691], ["N", 0.1667, 0.8333, 0.0691], ["N", 0.0, 0.0, 0.0691], ["N", 0.1667, 0.3333, 0.0691], ["N", 0.3333, 0.6667, 0.0691], ["N", 0.3333, 0.1667, 0.0691], ["N", 0.5, 0.5, 0.0691], ["N", 0.6667, 0.8333, 0.0691], ["N", 0.5, 0.0, 0.0691], ["N", 0.6667, 0.3333, 0.0691], ["N", 0.8333, 0.6667, 0.0691], ["N", 0.8333, 0.1667, 0.0691], ["Ga", 0.0, 0.5, 0.111], ["Ga", 0.1667, 0.8333, 0.111], ["Ga", 0.0, 0.0, 0.111], ["Ga", 0.1667, 0.3333, 0.111], ["Ga", 0.3333, 0.6667, 0.111], ["Ga", 0.3333, 0.1667, 0.111], ["Ga", 0.5, 0.5, 0.111], ["Ga", 0.6667, 0.8333, 0.111], ["Ga", 0.5, 0.0, 0.111], ["Ga", 0.6667, 0.3333, 0.111], ["Ga", 0.8333, 0.6667, 0.111], ["Ga", 0.8333, 0.1667, 0.111], ["N", 0.1667, 0.6667, 0.1246], ["N", 0.3333, 1.0, 0.1246], ["N", 0.1667, 0.1667, 0.1246], ["N", 0.3333, 0.5, 0.1246], ["N", 0.5, 0.8333, 0.1246], ["N", 0.5, 0.3333, 0.1246], ["N", 0.6667, 0.6667, 0.1246], ["N", 0.8333, 1.0, 0.1246], ["N", 0.6667, 0.1667, 0.1246], ["N", 0.8333, 0.5, 0.1246], ["N", 0.0, 0.8333, 0.1246], ["N", 1.0, 0.3333, 0.1246], ["Ga", 0.1667, 0.6667, 0.1664], ["Ga", 0.3333, 1.0, 0.1664], ["Ga", 0.1667, 0.1667, 0.1664], ["Ga", 0.3333, 0.5, 0.1664], ["Ga", 0.5, 0.8333, 0.1664], ["Ga", 0.5, 0.3333, 0.1664], ["Ga", 0.6667, 0.6667, 0.1664], ["Ga", 0.8333, 1.0, 0.1664], ["Ga", 0.6667, 0.1667, 0.1664], ["Ga", 0.8333, 0.5, 0.1664], ["Ga", 0.0, 0.8333, 0.1664], ["Ga", 1.0, 0.3333, 0.1664], ["N", 0.0, 0.5, 0.1801], ["N", 0.1667, 0.8333, 0.1801], ["N", 0.0, 0.0, 0.1801], ["N", 0.1667, 0.3333, 0.1801], ["N", 0.3333, 0.6667, 0.1801], ["N", 0.3333, 0.1667, 0.1801], ["N", 0.5, 0.5, 0.1801], ["N", 0.6667, 0.8333, 0.1801], ["N", 0.5, 0.0, 0.1801], ["N", 0.6667, 0.3333, 0.1801], ["N", 0.8333, 0.6667, 0.1801], ["N", 0.8333, 0.1667, 0.1801], ["Ga", 0.0, 0.5, 0.2219], ["Ga", 0.1667, 0.8333, 0.2219], ["Ga", 0.0, 0.0, 0.2219], ["Ga", 0.1667, 0.3333, 0.2219], ["Ga", 0.3333, 0.6667, 0.2219], ["Ga", 0.3333, 0.1667, 0.2219], ["Ga", 0.5, 0.5, 0.2219], ["Ga", 0.6667, 0.8333, 0.2219], ["Ga", 0.5, 0.0, 0.2219], ["Ga", 0.6667, 0.3333, 0.2219], ["Ga", 0.8333, 0.6667, 0.2219], ["Ga", 0.8333, 0.1667, 0.2219], ["N", 0.1667, 0.6667, 0.2356], ["N", 0.3333, 1.0, 0.2356], ["N", 0.1667, 0.1667, 0.2356], ["N", 0.3333, 0.5, 0.2356], ["N", 0.5, 0.8333, 0.2356], ["N", 0.5, 0.3333, 0.2356], ["N", 0.6667, 0.6667, 0.2356], ["N", 0.8333, 1.0, 0.2356], ["N", 0.6667, 0.1667, 0.2356], ["N", 0.8333, 0.5, 0.2356], ["N", 0.0, 0.8333, 0.2356], ["N", 1.0, 0.3333, 0.2356], ["H", 0.3333, 1.0, 0.2574], ["H", 0.1667, 0.1667, 0.2574], ["H", 0.3333, 0.5, 0.2574], ["H", 0.5, 0.8333, 0.2574], ["H", 0.6667, 0.6667, 0.2574], ["H", 0.6667, 0.1667, 0.2574], ["H", 0.8333, 0.5, 0.2574], ["H", 0.0, 0.8333, 0.2574], ["H", 1.0, 0.3333, 0.2574], ["O", 0.9674, 0.6539, 0.7913], ["Sc", 0.6259, 0.1118, 0.7109], ["Sc", 0.7901, 0.0345, 0.7699], ["Sc", 0.0323, 0.7694, 0.8279], ["O", 0.9947, 0.0184, 0.9605], ["O", 0.654, 0.9727, 0.6893], ["O", 0.3342, 0.2572, 0.8565], ["O", 0.1715, 0.5166, 0.9097], ["Sc", 0.9962, 0.8288, 0.6634], ["Sc", 0.8907, 0.9698, 0.8282], ["O", 0.342, 0.3191, 0.6854], ["O", 0.3275, 0.9875, 0.8014], ["O", 0.8136, 0.8364, 0.9085], ["O", 0.0126, 0.6883, 0.6923], ["Sc", 0.9969, 0.3482, 0.7184], ["Sc", 0.6778, 0.6857, 0.9381], ["O", 0.5055, 0.6899, 0.9166], ["O", 0.6736, 0.5004, 0.6833], ["Sc", 0.6553, 0.2733, 0.8755], ["O", 0.0492, 0.9299, 0.8044], ["Sc", 0.6676, 0.1774, 0.9374], ["N", 0.8919, 0.7747, 0.8522], ["Sc", 0.578, 0.7433, 0.8174], ["O", 0.8298, 0.6651, 0.9604], ["O", 0.5248, 0.2058, 0.9107], ["O", 0.8289, 0.1594, 0.6378], ["Sc", 0.1506, 0.64, 0.6671], ["O", 0.3347, 0.0166, 0.7418], ["O", 0.3257, 0.344, 0.9161], ["O", 0.1587, 0.8251, 0.64], ["O", 0.9829, 0.4928, 0.9587], ["O", 0.05, 0.8786, 0.7455], ["O", 0.821, 0.9089, 0.7423], ["Sc", 0.4926, 0.8266, 0.6639], ["O", 0.9996, 0.6827, 0.9034], ["Sc", 0.8781, 0.7783, 0.7704], ["O", 0.1884, 0.3336, 0.6395], ["Sc", 0.0588, 0.5767, 0.7676], ["Sc", 0.3321, 0.9951, 0.6619], ["O", 0.0606, 0.0645, 0.8568], ["Sc", 0.3514, 0.0296, 0.8938], ["O", 0.6629, 0.3198, 0.6371], ["Sc", 0.5182, 0.3327, 0.6625], ["O", 0.3218, 0.6521, 0.6415], ["O", 0.8056, 0.285, 0.6968], ["O", 0.3433, 0.194, 0.9617], ["Sc", 0.417, 0.9236, 0.7702], ["O", 0.4888, 0.3263, 0.7448], ["Sc", 0.3939, 0.9098, 0.8377], ["O", 0.8404, 0.6879, 0.6371], ["O", 0.6943, 0.9052, 0.8459], ["O", 0.3466, 0.6754, 0.9617], ["Sc", 0.1788, 0.2187, 0.884], ["O", 0.1489, 0.4517, 0.7586], ["O", 0.3196, 0.8275, 0.6875], ["Sc", 0.0037, 0.3548, 0.9312], ["Sc", 0.5815, 0.8128, 0.8803], ["Sc", 0.6698, 0.7521, 0.7197], ["N", 0.1807, 0.5038, 0.6953], ["Sc", 0.1018, 0.2506, 0.7766], ["O", 0.5011, 0.491, 0.6388], ["Sc", 0.2069, 0.0349, 0.7726], ["O", 0.5642, 0.6254, 0.8573], ["O", 0.663, 0.3391, 0.9599], ["N", 0.6592, 0.4255, 0.8533], ["O", 0.6771, 0.8505, 0.9607], ["O", 0.1862, 0.0604, 0.9064], ["Sc", 0.8379, 0.0085, 0.9321], ["Sc", 0.0113, 0.8714, 0.8869], ["Sc", 0.5451, 0.5063, 0.7608], ["O", 0.6547, 0.9917, 0.9132], ["O", 0.9967, 0.9989, 0.6392], ["Sc", 0.4926, 0.431, 0.838], ["O", 0.9965, 0.1413, 0.6872], ["Sc", 0.3545, 0.1952, 0.7188], ["O", 0.662, 0.834, 0.6388], ["O", 0.522, 0.0186, 0.9625], ["O", 0.4883, 0.1601, 0.6896], ["Sc", 0.827, 0.0066, 0.6633], ["O", 0.6101, 0.0364, 0.7514], ["N", 0.9333, 0.1352, 0.8003], ["O", 0.476, 0.9703, 0.6387], ["O", 0.7547, 0.8363, 0.7948], ["O", 0.2418, 0.2022, 0.7983], ["N", 0.1662, 0.9983, 0.6893], ["Sc", 0.1804, 0.8538, 0.7178], ["Sc", 0.3311, 0.5208, 0.9341], ["Sc", 0.8264, 0.3219, 0.6548], ["O", 0.3343, 0.8651, 0.9152], ["Sc", 0.8198, 0.5487, 0.7136], ["O", 0.2421, 0.7366, 0.75], ["Sc", 0.7316, 0.6127, 0.8731], ["O", 0.5127, 0.6663, 0.6843], ["O", 0.8371, 0.1776, 0.958], ["Sc", 0.67, 0.6583, 0.6585], ["Sc", 0.2256, 0.0868, 0.8321], ["O", 0.1647, 0.3507, 0.96], ["O", 0.3369, 0.1607, 0.6389], ["O", 0.9311, 0.4796, 0.737], ["O", 0.8224, 0.826, 0.6855], ["Sc", 0.5013, 0.3489, 0.9359], ["Sc", 0.2975, 0.5997, 0.7315], ["O", 0.6768, 0.5236, 0.9145], ["Sc", 0.0053, 0.0311, 0.7211], ["O", 0.4652, 0.8349, 0.8029], ["Sc", 0.1702, 0.1733, 0.9431], ["O", 0.4859, 0.6372, 0.7426], ["O", 0.9466, 0.1812, 0.7426], ["Sc", 0.8618, 0.5392, 0.9325], ["O", 0.5034, 0.5128, 0.96], ["O", 0.9948, 0.4943, 0.6402], ["O", 0.499, 0.0846, 0.8605], ["O", 0.0172, 0.1847, 0.9135], ["N", 0.7401, 0.6304, 0.7419], ["O", 0.5167, 0.5397, 0.8018], ["Sc", 0.3266, 0.4862, 0.6668], ["O", 0.1779, 0.1616, 0.7435], ["Sc", 0.2031, 0.7075, 0.8917], ["Sc", 0.1641, 0.1639, 0.6624], ["Sc", 0.4875, 0.8493, 0.9399], ["O", 0.8207, 0.3377, 0.9102], ["O", 0.3911, 0.7657, 0.8651], ["N", 0.2023, 0.8779, 0.8597]]}, "structure_after_r2scan": {"lattice_angstrom": [[9.567, 5.524, 0.0], [-9.567, 5.524, 0.0], [0.0, 0.0, 46.816]], "sites_fractional": [["Ga", 0.0002, 0.4981, 0.6], ["Ga", 0.1657, 0.8298, 0.5999], ["Ga", 0.9992, 0.996, 0.5993], ["Ga", 0.1674, 0.3309, 0.6004], ["Ga", 0.3318, 0.6622, 0.6008], ["Ga", 0.3326, 0.1629, 0.5991], ["Ga", 0.498, 0.4953, 0.5988], ["Ga", 0.6652, 0.8305, 0.5989], ["Ga", 0.4986, 0.9951, 0.5997], ["Ga", 0.6648, 0.3289, 0.5978], ["Ga", 0.8347, 0.6651, 0.5983], ["Ga", 0.8328, 0.1618, 0.5982], ["N", 0.1667, 0.6637, 0.5864], ["N", 0.3322, 0.9962, 0.5858], ["N", 0.1658, 0.1637, 0.5859], ["N", 0.3328, 0.4981, 0.586], ["N", 0.4974, 0.8279, 0.5859], ["N", 0.4984, 0.3297, 0.5853], ["N", 0.6652, 0.6633, 0.5856], ["N", 0.8329, 0.9958, 0.5854], ["N", 0.665, 0.1613, 0.5853], ["N", 0.8335, 0.4971, 0.5856], ["N", 0.0018, 0.8321, 0.5852], ["N", 0.0007, 0.3313, 0.5862], ["Ga", 0.167, 0.6665, 0.5444], ["Ga", 0.3331, 0.9994, 0.5442], ["Ga", 0.1666, 0.1665, 0.5442], ["Ga", 0.3331, 0.5001, 0.5443], ["Ga", 0.4993, 0.8324, 0.5442], ["Ga", 0.4995, 0.3329, 0.5437], ["Ga", 0.6664, 0.6663, 0.544], ["Ga", 0.8334, 0.9993, 0.5438], ["Ga", 0.6661, 0.1654, 0.5438], ["Ga", 0.8338, 0.4999, 0.5439], ["Ga", 0.0008, 0.8337, 0.5439], ["Ga", 0.0007, 0.3335, 0.5443], ["N", 0.0, 0.5, 0.5302], ["N", 0.1667, 0.8333, 0.5302], ["N", 0.0, 0.0, 0.5302], ["N", 0.1667, 0.3333, 0.5302], ["N", 0.3333, 0.6667, 0.5302], ["N", 0.3333, 0.1667, 0.5302], ["N", 0.5, 0.5, 0.5302], ["N", 0.6667, 0.8333, 0.5302], ["N", 0.5, 0.0, 0.5302], ["N", 0.6667, 0.3333, 0.5302], ["N", 0.8333, 0.6667, 0.5302], ["N", 0.8333, 0.1667, 0.5302], ["Ga", 0.0, 0.5, 0.4884], ["Ga", 0.1667, 0.8333, 0.4884], ["Ga", 0.0, 0.0, 0.4884], ["Ga", 0.1667, 0.3333, 0.4884], ["Ga", 0.3333, 0.6667, 0.4884], ["Ga", 0.3333, 0.1667, 0.4884], ["Ga", 0.5, 0.5, 0.4884], ["Ga", 0.6667, 0.8333, 0.4884], ["Ga", 0.5, 0.0, 0.4884], ["Ga", 0.6667, 0.3333, 0.4884], ["Ga", 0.8333, 0.6667, 0.4884], ["Ga", 0.8333, 0.1667, 0.4884], ["N", 0.1667, 0.6667, 0.4747], ["N", 0.3333, 1.0, 0.4747], ["N", 0.1667, 0.1667, 0.4747], ["N", 0.3333, 0.5, 0.4747], ["N", 0.5, 0.8333, 0.4747], ["N", 0.5, 0.3333, 0.4747], ["N", 0.6667, 0.6667, 0.4747], ["N", 0.8333, 1.0, 0.4747], ["N", 0.6667, 0.1667, 0.4747], ["N", 0.8333, 0.5, 0.4747], ["N", 0.0, 0.8333, 0.4747], ["N", 1.0, 0.3333, 0.4747], ["Ga", 0.1667, 0.6667, 0.4329], ["Ga", 0.3333, 1.0, 0.4329], ["Ga", 0.1667, 0.1667, 0.4329], ["Ga", 0.3333, 0.5, 0.4329], ["Ga", 0.5, 0.8333, 0.4329], ["Ga", 0.5, 0.3333, 0.4329], ["Ga", 0.6667, 0.6667, 0.4329], ["Ga", 0.8333, 1.0, 0.4329], ["Ga", 0.6667, 0.1667, 0.4329], ["Ga", 0.8333, 0.5, 0.4329], ["Ga", 0.0, 0.8333, 0.4329], ["Ga", 1.0, 0.3333, 0.4329], ["N", 0.0, 0.5, 0.4192], ["N", 0.1667, 0.8333, 0.4192], ["N", 0.0, 0.0, 0.4192], ["N", 0.1667, 0.3333, 0.4192], ["N", 0.3333, 0.6667, 0.4192], ["N", 0.3333, 0.1667, 0.4192], ["N", 0.5, 0.5, 0.4192], ["N", 0.6667, 0.8333, 0.4192], ["N", 0.5, 0.0, 0.4192], ["N", 0.6667, 0.3333, 0.4192], ["N", 0.8333, 0.6667, 0.4192], ["N", 0.8333, 0.1667, 0.4192], ["Ga", 0.0, 0.5, 0.3774], ["Ga", 0.1667, 0.8333, 0.3774], ["Ga", 0.0, 0.0, 0.3774], ["Ga", 0.1667, 0.3333, 0.3774], ["Ga", 0.3333, 0.6667, 0.3774], ["Ga", 0.3333, 0.1667, 0.3774], ["Ga", 0.5, 0.5, 0.3774], ["Ga", 0.6667, 0.8333, 0.3774], ["Ga", 0.5, 0.0, 0.3774], ["Ga", 0.6667, 0.3333, 0.3774], ["Ga", 0.8333, 0.6667, 0.3774], ["Ga", 0.8333, 0.1667, 0.3774], ["N", 0.1667, 0.6667, 0.3637], ["N", 0.3333, 1.0, 0.3637], ["N", 0.1667, 0.1667, 0.3637], ["N", 0.3333, 0.5, 0.3637], ["N", 0.5, 0.8333, 0.3637], ["N", 0.5, 0.3333, 0.3637], ["N", 0.6667, 0.6667, 0.3637], ["N", 0.8333, 1.0, 0.3637], ["N", 0.6667, 0.1667, 0.3637], ["N", 0.8333, 0.5, 0.3637], ["N", 0.0, 0.8333, 0.3637], ["N", 1.0, 0.3333, 0.3637], ["H", 0.3333, 1.0, 0.342], ["H", 0.1667, 0.1667, 0.342], ["H", 0.3333, 0.5, 0.342], ["H", 0.5, 0.8333, 0.342], ["H", 0.6667, 0.6667, 0.342], ["H", 0.6667, 0.1667, 0.342], ["H", 0.8333, 0.5, 0.342], ["H", 0.0, 0.8333, 0.342], ["H", 1.0, 0.3333, 0.342], ["Ga", 0.9964, 0.4995, 0.9978], ["Ga", 0.1671, 0.8355, 0.0067], ["Ga", 0.9975, 0.0036, 0.9996], ["Ga", 0.1665, 0.3392, 0.9997], ["Ga", 0.3358, 0.669, 0.0002], ["Ga", 0.337, 0.1736, 0.0004], ["Ga", 0.5005, 0.5036, 0.9995], ["Ga", 0.6684, 0.8383, 1.0], ["Ga", 0.5045, 0.0052, 0.001], ["Ga", 0.6678, 0.3377, 0.9991], ["Ga", 0.8323, 0.6666, 0.9992], ["Ga", 0.8348, 0.1703, 0.9982], ["N", 0.1652, 0.6665, 0.013], ["N", 0.3348, 0.0039, 0.0136], ["N", 0.1668, 0.1702, 0.0133], ["N", 0.3341, 0.5021, 0.0139], ["N", 0.501, 0.8365, 0.0142], ["N", 0.503, 0.3386, 0.0139], ["N", 0.6677, 0.6704, 0.0134], ["N", 0.8334, 0.0048, 0.0138], ["N", 0.6706, 0.1728, 0.0136], ["N", 0.8343, 0.5027, 0.0135], ["N", 0.9995, 0.8363, 0.0132], ["N", 0.9994, 0.3363, 0.0132], ["Ga", 0.1661, 0.6641, 0.0556], ["Ga", 0.3354, 0.0023, 0.0561], ["Ga", 0.1666, 0.1676, 0.055], ["Ga", 0.3336, 0.4996, 0.0553], ["Ga", 0.5006, 0.8336, 0.0554], ["Ga", 0.5014, 0.3349, 0.0552], ["Ga", 0.6664, 0.667, 0.055], ["Ga", 0.8329, 0.0011, 0.0551], ["Ga", 0.6685, 0.1685, 0.055], ["Ga", 0.8333, 0.4999, 0.0549], ["Ga", 0.9977, 0.8336, 0.0558], ["Ga", 0.9995, 0.3332, 0.0548], ["N", 0.0, 0.5, 0.0691], ["N", 0.1667, 0.8333, 0.0691], ["N", 0.0, 0.0, 0.0691], ["N", 0.1667, 0.3333, 0.0691], ["N", 0.3333, 0.6667, 0.0691], ["N", 0.3333, 0.1667, 0.0691], ["N", 0.5, 0.5, 0.0691], ["N", 0.6667, 0.8333, 0.0691], ["N", 0.5, 0.0, 0.0691], ["N", 0.6667, 0.3333, 0.0691], ["N", 0.8333, 0.6667, 0.0691], ["N", 0.8333, 0.1667, 0.0691], ["Ga", 0.0, 0.5, 0.111], ["Ga", 0.1667, 0.8333, 0.111], ["Ga", 0.0, 0.0, 0.111], ["Ga", 0.1667, 0.3333, 0.111], ["Ga", 0.3333, 0.6667, 0.111], ["Ga", 0.3333, 0.1667, 0.111], ["Ga", 0.5, 0.5, 0.111], ["Ga", 0.6667, 0.8333, 0.111], ["Ga", 0.5, 0.0, 0.111], ["Ga", 0.6667, 0.3333, 0.111], ["Ga", 0.8333, 0.6667, 0.111], ["Ga", 0.8333, 0.1667, 0.111], ["N", 0.1667, 0.6667, 0.1246], ["N", 0.3333, 1.0, 0.1246], ["N", 0.1667, 0.1667, 0.1246], ["N", 0.3333, 0.5, 0.1246], ["N", 0.5, 0.8333, 0.1246], ["N", 0.5, 0.3333, 0.1246], ["N", 0.6667, 0.6667, 0.1246], ["N", 0.8333, 1.0, 0.1246], ["N", 0.6667, 0.1667, 0.1246], ["N", 0.8333, 0.5, 0.1246], ["N", 0.0, 0.8333, 0.1246], ["N", 1.0, 0.3333, 0.1246], ["Ga", 0.1667, 0.6667, 0.1664], ["Ga", 0.3333, 1.0, 0.1664], ["Ga", 0.1667, 0.1667, 0.1664], ["Ga", 0.3333, 0.5, 0.1664], ["Ga", 0.5, 0.8333, 0.1664], ["Ga", 0.5, 0.3333, 0.1664], ["Ga", 0.6667, 0.6667, 0.1664], ["Ga", 0.8333, 1.0, 0.1664], ["Ga", 0.6667, 0.1667, 0.1664], ["Ga", 0.8333, 0.5, 0.1664], ["Ga", 0.0, 0.8333, 0.1664], ["Ga", 1.0, 0.3333, 0.1664], ["N", 0.0, 0.5, 0.1801], ["N", 0.1667, 0.8333, 0.1801], ["N", 0.0, 0.0, 0.1801], ["N", 0.1667, 0.3333, 0.1801], ["N", 0.3333, 0.6667, 0.1801], ["N", 0.3333, 0.1667, 0.1801], ["N", 0.5, 0.5, 0.1801], ["N", 0.6667, 0.8333, 0.1801], ["N", 0.5, 0.0, 0.1801], ["N", 0.6667, 0.3333, 0.1801], ["N", 0.8333, 0.6667, 0.1801], ["N", 0.8333, 0.1667, 0.1801], ["Ga", 0.0, 0.5, 0.2219], ["Ga", 0.1667, 0.8333, 0.2219], ["Ga", 0.0, 0.0, 0.2219], ["Ga", 0.1667, 0.3333, 0.2219], ["Ga", 0.3333, 0.6667, 0.2219], ["Ga", 0.3333, 0.1667, 0.2219], ["Ga", 0.5, 0.5, 0.2219], ["Ga", 0.6667, 0.8333, 0.2219], ["Ga", 0.5, 0.0, 0.2219], ["Ga", 0.6667, 0.3333, 0.2219], ["Ga", 0.8333, 0.6667, 0.2219], ["Ga", 0.8333, 0.1667, 0.2219], ["N", 0.1667, 0.6667, 0.2356], ["N", 0.3333, 1.0, 0.2356], ["N", 0.1667, 0.1667, 0.2356], ["N", 0.3333, 0.5, 0.2356], ["N", 0.5, 0.8333, 0.2356], ["N", 0.5, 0.3333, 0.2356], ["N", 0.6667, 0.6667, 0.2356], ["N", 0.8333, 1.0, 0.2356], ["N", 0.6667, 0.1667, 0.2356], ["N", 0.8333, 0.5, 0.2356], ["N", 0.0, 0.8333, 0.2356], ["N", 1.0, 0.3333, 0.2356], ["H", 0.3333, 1.0, 0.2574], ["H", 0.1667, 0.1667, 0.2574], ["H", 0.3333, 0.5, 0.2574], ["H", 0.5, 0.8333, 0.2574], ["H", 0.6667, 0.6667, 0.2574], ["H", 0.6667, 0.1667, 0.2574], ["H", 0.8333, 0.5, 0.2574], ["H", 0.0, 0.8333, 0.2574], ["H", 1.0, 0.3333, 0.2574], ["O", 0.973, 0.6459, 0.7914], ["Sc", 0.6256, 0.1095, 0.7112], ["Sc", 0.7888, 0.0246, 0.7692], ["Sc", 0.0297, 0.7579, 0.8284], ["O", 0.9934, 0.0172, 0.9608], ["O", 0.6546, 0.9743, 0.6887], ["O", 0.327, 0.244, 0.8568], ["O", 0.1698, 0.5137, 0.9101], ["Sc", 0.9963, 0.8246, 0.6636], ["Sc", 0.885, 0.9558, 0.8283], ["O", 0.3421, 0.315, 0.6854], ["O", 0.3238, 0.9758, 0.8012], ["O", 0.8154, 0.8336, 0.909], ["O", 0.0135, 0.6827, 0.6921], ["Sc", 0.9984, 0.3396, 0.7182], ["Sc", 0.6776, 0.683, 0.9378], ["O", 0.5048, 0.686, 0.9164], ["O", 0.6755, 0.4996, 0.6833], ["Sc", 0.6523, 0.2642, 0.8755], ["O", 0.0459, 0.9186, 0.8048], ["Sc", 0.6655, 0.1725, 0.9372], ["N", 0.8875, 0.7624, 0.8523], ["Sc", 0.5738, 0.7302, 0.8162], ["O", 0.8273, 0.6608, 0.9605], ["O", 0.5222, 0.2001, 0.9106], ["O", 0.8304, 0.1582, 0.6379], ["Sc", 0.1516, 0.6358, 0.6671], ["O", 0.3347, 0.0092, 0.7416], ["O", 0.3224, 0.3388, 0.9159], ["O", 0.1588, 0.8229, 0.6398], ["O", 0.9804, 0.489, 0.9589], ["O", 0.0511, 0.8702, 0.7455], ["O", 0.8207, 0.8978, 0.7421], ["Sc", 0.4928, 0.8243, 0.6642], ["O", 0.0004, 0.679, 0.9041], ["Sc", 0.8805, 0.7702, 0.771], ["O", 0.1902, 0.3305, 0.6392], ["Sc", 0.0639, 0.5699, 0.7673], ["Sc", 0.333, 0.9924, 0.6619], ["O", 0.0527, 0.0534, 0.8574], ["Sc", 0.3485, 0.0253, 0.8934], ["O", 0.6634, 0.3179, 0.6372], ["Sc", 0.5188, 0.33, 0.6632], ["O", 0.323, 0.6489, 0.6413], ["O", 0.8056, 0.2852, 0.6971], ["O", 0.3423, 0.1927, 0.9617], ["Sc", 0.416, 0.915, 0.7699], ["O", 0.4942, 0.318, 0.7435], ["Sc", 0.3905, 0.9026, 0.8373], ["O", 0.8403, 0.6864, 0.6369], ["O", 0.6875, 0.891, 0.8452], ["O", 0.3473, 0.6727, 0.9617], ["Sc", 0.1731, 0.209, 0.8842], ["O", 0.153, 0.4431, 0.7582], ["O", 0.3201, 0.8244, 0.6868], ["Sc", 0.0018, 0.3518, 0.9311], ["Sc", 0.5704, 0.8001, 0.8791], ["Sc", 0.6723, 0.7379, 0.72], ["N", 0.1813, 0.499, 0.6949], ["Sc", 0.1022, 0.2401, 0.7759], ["O", 0.5031, 0.4888, 0.6387], ["Sc", 0.2055, 0.0248, 0.7728], ["O", 0.5549, 0.614, 0.857], ["O", 0.6614, 0.336, 0.9596], ["N", 0.6519, 0.4148, 0.8534], ["O", 0.6763, 0.8477, 0.9605], ["O", 0.182, 0.0534, 0.9069], ["Sc", 0.8363, 0.0055, 0.9319], ["Sc", 0.0059, 0.8637, 0.8873], ["Sc", 0.5485, 0.4943, 0.7611], ["O", 0.6536, 0.9898, 0.9135], ["O", 0.997, 0.9963, 0.6393], ["Sc", 0.4841, 0.4181, 0.8379], ["O", 0.9968, 0.1375, 0.6874], ["Sc", 0.3523, 0.1873, 0.7187], ["O", 0.6623, 0.8313, 0.6388], ["O", 0.5205, 0.0144, 0.9624], ["O", 0.4881, 0.1557, 0.6892], ["Sc", 0.8265, 0.0041, 0.6636], ["O", 0.6094, 0.0278, 0.7511], ["N", 0.9331, 0.1205, 0.7997], ["O", 0.4754, 0.9666, 0.6384], ["O", 0.7527, 0.8249, 0.7944], ["O", 0.2415, 0.192, 0.7982], ["N", 0.1658, 0.9938, 0.6893], ["Sc", 0.1815, 0.846, 0.7178], ["Sc", 0.3297, 0.5167, 0.9339], ["Sc", 0.8266, 0.3198, 0.6551], ["O", 0.3322, 0.8613, 0.9153], ["Sc", 0.8221, 0.5377, 0.7134], ["O", 0.2458, 0.7285, 0.7491], ["Sc", 0.7229, 0.6022, 0.8727], ["O", 0.5133, 0.6636, 0.6842], ["O", 0.8359, 0.1753, 0.9581], ["Sc", 0.6707, 0.6562, 0.6587], ["Sc", 0.2166, 0.0735, 0.8324], ["O", 0.1642, 0.3481, 0.96], ["O", 0.3372, 0.1579, 0.6389], ["O", 0.9375, 0.4738, 0.7368], ["O", 0.824, 0.8239, 0.6854], ["Sc", 0.4997, 0.3452, 0.9352], ["Sc", 0.301, 0.5902, 0.7314], ["O", 0.675, 0.5203, 0.9145], ["Sc", 0.0043, 0.02, 0.7208], ["O", 0.4614, 0.8239, 0.8026], ["Sc", 0.1687, 0.1696, 0.9429], ["O", 0.4884, 0.6225, 0.7425], ["O", 0.9448, 0.172, 0.7427], ["Sc", 0.8594, 0.5344, 0.9323], ["O", 0.5023, 0.5097, 0.9598], ["O", 0.9946, 0.4913, 0.64], ["O", 0.4983, 0.0753, 0.8606], ["O", 0.0153, 0.1815, 0.9138], ["N", 0.7451, 0.6202, 0.7423], ["O", 0.5128, 0.5267, 0.8017], ["Sc", 0.3279, 0.4825, 0.6667], ["O", 0.1768, 0.1523, 0.7434], ["Sc", 0.1996, 0.7019, 0.8922], ["Sc", 0.1639, 0.161, 0.6627], ["Sc", 0.4862, 0.8464, 0.9393], ["O", 0.8191, 0.3339, 0.9104], ["O", 0.3805, 0.7548, 0.8649], ["N", 0.1994, 0.8751, 0.8594]]}, "definitions": "The barrier for holes is the channel's valence edge less the insulator's, and that for electrons is the insulator's conduction edge less the channel's. By our own rule, the glass's valence edge passes over one filled level for every 20 anions, which in oxides usually puts it 0.2 to 0.7 eV under the highest, and with nitrogen can put it further. Its conduction edge passes over up to as many empty levels that are spread over fewer than ten atoms.", "run_times": ["r²SCAN and HSE06 on the channel's crystal (4 atoms): 11 s on 16 vCPUs (Intel Xeon).", "melt, quench and vibrations of the glass with PET-MAD, 6 runs (107 atoms): 2,250 to 2,379 s each on 4 vCPUs (AMD EPYC).", "r²SCAN relaxation of the glass in the DFT code, 6 runs (107 atoms): 133 to 619 s each on 16 vCPUs (AMD EPYC, Intel Xeon).", "levels of the glass in the DFT code, once with HSE06 and twice with dielectric-dependent PBE0, 6 runs (107 atoms): 190 to 621 s each on 16 vCPUs (AMD EPYC, Intel Xeon).", "melt and quench of the insulator on the channel with PET-MAD, 10 runs (291 atoms): 1,000 to 2,315 s each on 16 vCPUs (AMD EPYC, Intel Xeon).", "r²SCAN relaxation of the stack in the DFT code, 10 runs (381 atoms): 334 to 837 s each on 16 vCPUs (AMD EPYC, Intel Xeon)."]}